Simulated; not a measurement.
{"film": "W", "face": "W(110)", "precursor": "WCl6", "co_reactants": ["H2O"], "about": "A calculated cycle of thermal atomic layer deposition (ALD), in growth on one face of the film itself, so it says nothing of nucleation on another material. Its values are calculated, and use a measurement only where they say so. The precursor and the process may never have been tried, and volatility wasn't calculated. * marks an adsorbed species, (g) a gas and (s) a solid. Formulas show which atoms are joined, and no multiple bonds.", "caveat": "In rev-vdW-DF2's tests of this slab with Cl, CO and an adatom, a finer k-mesh than the energies' moved an energy of adsorption by up to 0.04 eV (2.1%), a wider cell (where the site was the same) by 0.010 eV (0.5%), and more held layers by 0.02 eV (0.8%), where the percentages are of those energies' mean size.", "series": ["Thermal ALD on W(110) with H2O, in which the metal's precursor changes", "Thermal ALD on W(110) from WCl6, in which the co-reactant changes", "Thermal ALD from WCl6 and H2O, in which the film or its face changes"], "conditions": "WCl6 at 10 Pa for 2 s, then H2O at 100 Pa for 10 s, each followed by 5 s in vacuum.", "method": {"slab": "The slab was cut from the crystal at rev-vdW-DF2's lattice (a = 3.172 Å), and is 6.7 Å thick, with its lowest 50% of atoms held.", "dft": "Plane-wave PAW DFT in our DFT code. Each adsorbed fragment and each step was calculated alone on a slab about 11 to 14 Å wide. Learned potentials proposed poses and paths, and rev-vdW-DF2 gave the structures and the adsorbates' harmonic vibrations. r²SCAN+rVV10, optB88-vdW and RPBE are single points on those. optB88-vdW is close kin to rev-vdW-DF2, so their agreement shows little. RPBE has no dispersion, and can leave a molecule unbound on those structures, which acts as a false barrier to its landing, so its kinetics means little for bulky precursors.", "network": "The steps were listed by rule: the loss of each ligand, the scissions of small fragments, chosen transfers of H and of ligands, and the ways to volatile products. A step outside that list may be faster. A metal complex or silane that any of our cycles doses is taken only in the pose in which it lands, even where a step makes it on the face. Some have a form that is lower by 0.2 to about 2 eV, so such a step can be far too slow.", "rates": "Harmonic transition-state theory, on the adsorbates' own modes less a saddle's lowest, with those under 50 cm⁻¹ raised to that, and ideal gases with their full entropy. There's no tunnelling, and equivalent paths count once. Diffusion and a molecule's landing in its adsorbed state are assumed to have no barrier. An atom joins or leaves a solid, with no barrier, as a bare adatom. On a flat face a lone one usually lies well above the solid, so the last ligand may leave more easily at a real step or island. A metal atom can also do so with one of the face's O, as at a kink, and in a further run with one halogen. Either can give etching, which may or may not be real. Where DFT's layers of a compound film's own elements, or of Al or Zn, gather into islands, atoms also pass straight between those and the solids, which can speed etching as well as growth, though a step's values are a lone adatom's. Other atoms first have to leave theirs.", "simulation": "Our own mean-field rate equations, with 15 sites a nm² and nothing fitted to measurements, ran from the clean face for up to 100 cycles. Residues can go on building up for thousands, so even a growth that isn't marked as still changing may later fall, or stop. By-products never return, one with a metal, Si or B but no C or H leaves no faster than its vapour pressure in that functional allows (where it isn't also a reactant, and the calculated solids and 100 Pa of O2 can make it up; RPBE's is often many powers of ten above the others', and can give false etching), and the face keeps its structure. In a cycle, residues stay on top and block the face, and a solid that their chemical potentials favour is only noted. The precursor was also run by itself, on the steps that all its cycles on this face share, and once more with its metal's carbides, nitrides, oxides and phosphides free to grow and one atomic layer of the film within reach. Any carbon of its own can also become graphite, with no barrier, in a third such run, and in no other. In those three its own O, and its N except on a nitride, are crowded as its other fragments are. No other solid has a surface of its own, so the model can miss the growth of an oxide that ends a real window. The cycles ended sooner only where they repeated exactly, or were very slow to integrate. Any others are marked as still changing if their deposit varied by over 5% plus 0.005 atoms a nm² in the last 30, unless they swing. A swing's mean can depend on the time steps. Bare foreign adatoms that are under 1e-20 a site name no solid, unless the face also holds islands of them, or bare carbon chains.", "crowding": "A fragment's binding weakens as in DFT's layers of it, or of one with the same two or more atoms other than H, and steeply beyond the densest, which a small cell can make too sharp for a large ligand. Any other, and NH3, is raised by the layer's spreading pressure times its van der Waals footprint, and if it's volatile by at most its binding. Any attraction in DFT's layers is left out, unless single atoms gather into islands. A gas with a calculated vapour pressure counts as volatile above 1e-4 Pa, a sharp switch that can itself start or stop the growth. Only this cycle's own layers lend their curves, so another cycle on this face may crowd the same fragment differently. A molecule that may lie on top of the layer takes almost no room, so one that evaporates slowly can pile up past a layer. A metal complex's saddle is raised as its reactants are, and any other by the mean of its two sides. There are no hydrogen bonds between unlike species, so NH3 and H2O are hindered too much. In 5678 of our rev-vdW-DF2 calculations of a fragment or a saddle in a layer of another, made after this rule was chosen, the mean rise was 0.52 eV, and 0.80 eV by this rule, whose mean error was 0.50 eV (77% of the rises' mean size). 40% of those layers were of O, CO, Cl or F, and 75% on pure metals. A full layer can jam, since a step's products need their whole size in it, which can give a false lack of growth. Growth can be very sensitive to those sizes: making one residue 7% smaller cut one cycle's a hundredfold, and giving fragments that differ only in H their own sizes, in place of one, moved some onsets by over 200 K, in several functionals alike. The model also assumes that H crowds only H, that bare metal atoms crowd only each other, that a co-reactant's own O, N, halogen, Si, B, Al or Zn species crowd only each other (but for O beside a halide or oxide precursor), and that all the rest crowd each other. In DFT's layers those groups do crowd each other. The assumption stands in for a real layer's defects and for reactions on top of it, so the groups' amounts can add up to more than a real face holds. One further run has a single group."}, "checks_against_measurements": ["This model missed our pass mark against published processes (70% of each outcome right, and temperatures within 50 K, better than guessing their median and 75% in order). So did an earlier version, whose cases guided its changes. It ran at its own doses, on flat faces, and is fitted to no case, but wasn't built blind to any. Growth counted, self-limited or not, at any temperature that the paper tried, unless one foreign solid stayed favoured. The figures are rev-vdW-DF2's. Its new cases are too few for a pass. Of 6 processes that grew the metal, it grew it in 3, but all of those are just old cases with one more dose. In 6 that grew an oxide or a nitride, it grew no metal, but nothing else either. For 7 precursors, its temperatures of decomposition were a mean 219 K from the published ones (42% of the absolute temperature; +162 K with its sign), or 120 K (23%; +40 K) if their carbon can become graphite, against 85 K for guessing their median. Many of the published ones are only upper bounds, and one is disputed. On the old cases, which are no test of the changes, it grew the metal in 19 of the 24 that did (RPBE in 4, and rev-vdW-DF2 in 2 if every adsorbate crowds every other), and wrongly in 3 of the 11 that didn't. It was off by 78 K (16%; +58 K) in 18 lowest reported temperatures of growth, against 47 K for guessing, and by 267 K (50%; +255 K) in 8 of decomposition, or 126 K (24%; +37 K) with graphite, against 86 K. Temperatures outside 50 to 650 °C count as those ends, and without graphite 9 of the 15 precursors didn't decompose below 650 °C. Most of the processes that grew the metal burn the ligands of Ru, Rh or Ir, and none confirms the model's growth from a chloride, or of a silicide or an aluminide.", "The model also missed our pass mark on published processes for Co, Cu, Ni, Pt, W and four nitrides, with no silicide or aluminide among them. They were listed beforehand, but the model was then changed after runs on closely related cycles, and a few weren't calculated. In rev-vdW-DF2 it grew the metal in 13 of 15 that did (7 if every adsorbate crowds every other, and 4 in RPBE), though two of those were only a Cu precursor's own decomposition. The count stayed at 13 until more of nitrogen's steps were added, which made it 14, but that came after these results had been seen, so the gain is no test. It grew the metal in just 2 of 12 more that had been set aside as poorer tests. It grew a conducting nitride in 2 of 10 that did, and only from 450 °C. Of 28 that gave an oxide, another nitride or nothing, it wrongly grew the conductor in 11 (4 with that crowding), and nothing in 14. With O₂ or O₃ as the only co-reactant, all 12 processes of Co, Cu, Ni and W really gave oxides, but it gave the metal in 7. It was off by a mean 122 K (23% of the absolute temperature; +89 K with its sign) in 11 lowest reported temperatures of growth, most of all on the nitrides, against 79 K for guessing their median. In 11 temperatures of decomposition, many only bounds and none on Cu or Ni, it was off by 264 K (51%; +264 K), or 135 K (26%; +84 K) with graphite, against 66 K. Those figures count as 650 °C the 2 that didn't grow below that, and the 7 that didn't decompose (1 with graphite).", "Against the tabulated enthalpies of 26 whole reactions of 12 precursors (halides, carbonyls and RuO₄), for each molecule of precursor, the mean absolute error was 1.57 eV (47% of the mean size) in rev-vdW-DF2, 1.59 (47%) in r²SCAN+rVV10, 1.94 (57%) in optB88-vdW and 1.76 (52%) in RPBE. Every one was too far uphill in every method, so the methods' spread doesn't show this error. VASP repeated three of them in all but RPBE, and was a further 0.05 to 0.36 eV uphill (2% to 13% of the error). In rev-vdW-DF2, 93 differences between them of over 0.3 eV (5.1 on average) were 15% off, and 95% had the right sign. So rev-vdW-DF2 missed our pass mark (0.5 eV and 15%). For 3 that burn two precursors' ligands, the mean absolute error was 5.53 eV (8.9% of the mean size) in rev-vdW-DF2, 4.46 (7.1%) in r²SCAN+rVV10, 5.67 (9.1%) in optB88-vdW and 4.88 (7.8%) in RPBE. So rev-vdW-DF2 missed our pass mark (the same).", "Against 15 barriers of small molecules on Ru, Rh, Ir and NiAl, derived from measurements (three are those of functionals that match molecular beams, one of them RPBE), the mean absolute error was 0.41 eV (46% of the mean size) in rev-vdW-DF2, 0.50 (55%) in r²SCAN+rVV10, 0.35 (39%) in optB88-vdW and 0.16 (18%) in RPBE. On average rev-vdW-DF2 put the 7 from the gas 0.56 eV (77%) too low, the 5 splittings on the surface 0.29 eV (31%) too low and the 3 recombinations 0.28 eV (22%) too high. In rev-vdW-DF2, 29 differences between them of over 0.2 eV (0.87 on average) were 58% off, and 86% had the right sign. So rev-vdW-DF2 missed our pass mark (0.2 eV and 25%, with differences under 50% off and 85% right in sign). RPBE met it. Trends between faces are barely tested. No measured case had a halogen, a precursor or a large ligand, or was on Mo or a silicide.", "Against 9 binding energies of H, O and small molecules on Ru, Rh and Ir, derived from measurements, the mean absolute error was 0.33 eV (29% of the mean size) in rev-vdW-DF2, 0.49 (43%) in r²SCAN+rVV10, 0.33 (29%) in optB88-vdW and 0.29 (25%) in RPBE. In rev-vdW-DF2, all of them were too strong. RPBE's error is mostly that of NH₃ and two alkanes, which it binds too weakly or not at all. In rev-vdW-DF2, 7 differences between them of over 0.2 eV (0.61 on average) were 25% off, and 100% had the right sign. So rev-vdW-DF2 missed our pass mark (0.2 eV and 25%, with differences under 50% off and 85% right in sign). Trends between faces are barely tested. No measured case had a halogen, a precursor or a large ligand, or was on Mo or a compound."], "this_network": {"fragments": 24, "steps": {"with a saddle": 25, "with no saddle on their lowest proposed path": 3, "with an estimated top": 3, "dropped, since a fragment of theirs falls apart by itself": 1}, "layers": 4}, "how_steps_are_given": "Each functional's list is the reaction energy and the barrier (electronic, in eV), and log10 of the rate constant per second at 200, 300 and 400 °C. All are for the bare face, and count from reactants that lie apart, so crowding changes them. A rate is the constant times each reactant's coverage, and a landing's is for one site at its dose's pressure. The bonds and the prefactor are rev-vdW-DF2's, and the prefactor goes with the electronic barrier at 300 °C. The lists of fastest steps rank only scissions, chosen transfers and desorption, and not additions or most other reverse steps, which may be faster.", "cycle": {"simulation": "rev-vdW-DF2's at 400 °C", "outcome": "no growth of W, with solid W17O47 favoured", "route": "A closed route for one unit of film, which doesn't run at any useful rate. It's pieced together from the commonest steps in any of that simulation's cycles, with a preference for taking up a co-reactant and for ordinary by-products.", "net": {"reaction": "WCl6(g) + 3 H2O(g) → W(s) + 3/2 O2(g) + 6 HCl(g)", "electronic energy, and free energy at 200, 300 and 400 °C with each gas at 1 bar, in eV": {"rev-vdW-DF2": [8.55, 5.66, 5.18, 4.7], "r²SCAN+rVV10": [8.6, 5.72, 5.24, 4.75], "optB88-vdW": [8.84, 5.95, 5.47, 4.99], "RPBE": [7.83, 4.95, 4.47, 3.99]}, "agreement": "The functionals agree on the sign at 300 °C, where they differ by up to 1.00 eV, or 20% of its mean size.", "by_other_methods": {"about": "Enthalpy at 298 K, partly from measurement. The gases and the solid's free atoms are in each method, in Gaussians, with rev-vdW-DF2's vibrations. The atoms condense by their elements' measured enthalpies of sublimation (CRC Handbook, 2000), and a compound forms from its elements in rev-vdW-DF2. It has no spin–orbit coupling, whose lowering of a heavy atom would put deposition further downhill. No rate or simulation uses it. Against the tabulated enthalpies of 12 reductions of gaseous halides and oxides by H₂, the mean absolute error was 0.46 eV (20% of the mean size) in ωB97M-V, 0.55 (23%) in ωB97M(2) and 0.35 (15%) in CCSD(T). So ωB97M-V missed our pass mark (0.5 eV and 15%). On the 26 reactions by which the slabs' methods were checked, the mean absolute error was 0.72 eV (21% of the mean size) in ωB97M-V, 0.85 (25%) in ωB97M(2) and 0.32 (9.4%) in CCSD(T). On the 3 that burn ligands, the mean absolute error was 1.68 eV (2.7% of the mean size) in ωB97M-V, 1.68 (2.7%) in ωB97M(2) and 0.32 (2.1%) in CCSD(T) (on the 1 that gave a value). No scored case had Rh or Ir.", "enthalpy_at_25_°C_eV": {"CCSD(T)": 7.39, "ωB97M-V": 6.91, "ωB97M(2)": 7.64}}}, "doses": [{"dose": "WCl6", "sum": "WCl6(g) → W(s) + 6 Cl*", "steps": [{"step": "WCl6(g) → WCl6*", "rev-vdW-DF2": [-3.15, 0.0, 3.6, 3.6, 3.5], "r²SCAN+rVV10": [-3.8, 0.0, 3.6, 3.6, 3.5], "optB88-vdW": [-3.18, 0.0, 3.6, 3.6, 3.5], "RPBE": [-1.64, 0.0, 3.6, 3.6, 3.5]}, {"step": "WCl6* → WCl5* + Cl*", "rev-vdW-DF2": [-3.97, 0.14, 11.3, 11.6, 11.7], "r²SCAN+rVV10": [-4.12, 0.13, 11.4, 11.7, 11.8], "optB88-vdW": [-3.73, 0.11, 11.7, 11.9, 12.0], "RPBE": [-3.22, 0.0, 13.0, 13.1, 13.0], "bonds_at_the_saddle": "W–Cl 3.34 Å", "log10_prefactor": 12.8}, {"step": "WCl5* → WCl4* + Cl*, with no saddle by assumption", "note": "Many starts of WCl5* fell apart as they relaxed on the learned potential PET-MAD, so the simulation lets it split and rejoin with no saddle, beside any path that has one. DFT didn't test that.", "reaction_energy_eV": {"rev-vdW-DF2": -0.87, "r²SCAN+rVV10": -0.96, "optB88-vdW": -0.84, "RPBE": -0.74}}, {"step": "WCl4* → WCl3* + Cl*", "note": "In DFT further bonds parted beyond its top.", "rev-vdW-DF2": [-0.52, 0.02, 12.6, 12.6, 12.6], "r²SCAN+rVV10": [-0.58, 0.0, 12.8, 12.8, 12.8], "optB88-vdW": [-0.53, 0.03, 12.5, 12.5, 12.6], "RPBE": [-0.84, 0.07, 12.1, 12.2, 12.3], "bonds_at_the_saddle": "W–Cl 2.79 Å", "log10_prefactor": 12.8}, {"step": "WCl3* → WCl2* + Cl*", "rev-vdW-DF2": [-0.89, 0.41, 8.5, 9.3, 9.8], "r²SCAN+rVV10": [-1.0, 0.43, 8.3, 9.1, 9.6], "optB88-vdW": [-0.84, 0.41, 8.5, 9.3, 9.8], "RPBE": [-0.68, 0.56, 6.9, 7.9, 8.6], "bonds_at_the_saddle": "W–Cl 2.46 Å", "log10_prefactor": 12.8}, {"step": "WCl2* → WCl* + Cl*", "rev-vdW-DF2": [0.08, 0.74, 5.3, 6.7, 7.7], "r²SCAN+rVV10": [-0.05, 0.8, 4.7, 6.2, 7.3], "optB88-vdW": [0.09, 0.75, 5.3, 6.7, 7.7], "RPBE": [-0.1, 0.79, 4.8, 6.3, 7.3], "bonds_at_the_saddle": "W–Cl 3.09 Å", "log10_prefactor": 13.2}, {"step": "WCl* → W* + Cl*", "rev-vdW-DF2": [-0.03, 0.47, 7.5, 8.4, 9.0], "r²SCAN+rVV10": [-0.03, 0.55, 6.6, 7.6, 8.3], "optB88-vdW": [0.03, 0.49, 7.3, 8.2, 8.8], "RPBE": [0.32, 0.77, 4.3, 5.7, 6.7], "bonds_at_the_saddle": "W–Cl 2.92 Å", "log10_prefactor": 12.5}, {"step": "W* → W(s)", "reaction_energy_eV": {"rev-vdW-DF2": -1.3, "r²SCAN+rVV10": -1.36, "optB88-vdW": -1.22, "RPBE": -1.2}}]}, {"dose": "H2O", "sum": "3 H2O(g) + 6 Cl* → 3/2 O2(g) + 6 HCl(g)", "steps": [{"step": "H2O(g) → H2O*", "times": "3", "rev-vdW-DF2": [-0.72, 0.0, 5.3, 5.2, 5.2], "r²SCAN+rVV10": [-0.86, 0.0, 5.3, 5.2, 5.2], "optB88-vdW": [-0.72, 0.0, 5.3, 5.2, 5.2], "RPBE": [-0.33, 0.0, 5.3, 5.2, 5.2]}, {"step": "O2* → O2(g)", "times": "3/2", "rev-vdW-DF2": [1.62, 1.62, -0.9, 2.0, 4.0], "r²SCAN+rVV10": [1.41, 1.41, 1.3, 3.8, 5.5], "optB88-vdW": [1.65, 1.65, -1.2, 1.7, 3.7], "RPBE": [1.17, 1.17, 3.9, 5.9, 7.3], "log10_prefactor": 16.2}, {"step": "H2O* + O* → 2 OH*", "times": "3", "rev-vdW-DF2": [-0.03, 0.37, 9.1, 9.6, 9.9], "r²SCAN+rVV10": [-0.12, 0.33, 9.4, 9.9, 10.2], "optB88-vdW": [-0.03, 0.39, 8.8, 9.4, 9.7], "RPBE": [0.22, 0.57, 6.9, 7.8, 8.4], "bonds_at_the_saddle": "O–H 1.19 Å, H–O 1.23 Å", "log10_prefactor": 12.8}, {"step": "Cl* + OH* → HCl* + O*", "times": "6", "note": "Its lowest proposed path had no saddle. Any further barrier is the height of a pose on that path over the lowest one.", "rev-vdW-DF2": [1.09, 1.09, 3.8, 5.6, 6.7], "r²SCAN+rVV10": [1.23, 1.23, 2.3, 4.3, 5.6], "optB88-vdW": [1.05, 1.05, 4.2, 5.9, 7.0], "RPBE": [0.88, 0.88, 5.2, 6.6, 7.5], "log10_prefactor": 15.1}, {"step": "HCl* → HCl(g)", "times": "6", "rev-vdW-DF2": [0.34, 0.34, 10.9, 11.4, 11.7], "r²SCAN+rVV10": [0.43, 0.43, 10.0, 10.6, 11.1], "optB88-vdW": [0.35, 0.35, 10.8, 11.3, 11.6], "RPBE": [-0.07, 0.0, 13.0, 13.1, 13.1], "log10_prefactor": 14.4}, {"step": "2 O* → O2*, with no saddle by assumption", "times": "3/2", "note": "Many starts of O2* fell apart as they relaxed on the learned potential PET-MAD, so the simulation lets it split and rejoin with no saddle, beside any path that has one. DFT didn't test that.", "reaction_energy_eV": {"rev-vdW-DF2": 6.97, "r²SCAN+rVV10": 7.58, "optB88-vdW": 6.98, "RPBE": 6.43}}]}]}, "competing_reactions": {"fastest_steps_of_each_reactant_and_ligand": {"WCl6*": [{"step": "WCl6* → WCl4* + 2 Cl*, with no saddle by assumption", "note": "Many starts of WCl6* fell apart as they relaxed on the learned potential PET-MAD, so the simulation lets it split and rejoin with no saddle, beside any path that has one. DFT didn't test that.", "reaction_energy_eV": {"rev-vdW-DF2": -4.83, "r²SCAN+rVV10": -5.08, "optB88-vdW": -4.57, "RPBE": -3.95}}, {"step": "WCl6* → WCl5* + Cl*", "values": "as above"}, {"step": "WCl6* + H* → WCl5* + HCl*", "note": "Its top isn't a converged saddle, but is held where a learned potential's was. In DFT further bonds parted beyond its top.", "rev-vdW-DF2": [-1.59, 7.3, 8.2, 8.9], "r²SCAN+rVV10": [-1.48, 0.39, 8.5, 9.2, 9.8], "optB88-vdW": [-1.42, 0.52, 7.1, 8.1, 8.8], "RPBE": [-1.04, 0.42, 8.2, 9.0, 9.6], "log10_prefactor": 12.7}, {"step": "WCl6* → WCl6(g)", "rev-vdW-DF2": [3.15, 3.15, -17.0, -11.4, -7.4], "r²SCAN+rVV10": [3.8, 3.8, -24.0, -17.1, -12.3], "optB88-vdW": [3.18, 3.18, -17.4, -11.7, -7.7], "RPBE": [1.64, 1.64, -1.0, 1.9, 3.8], "log10_prefactor": 16.3}], "H2O*": [{"step": "H2O* → OH* + H*", "rev-vdW-DF2": [-1.32, 0.46, 9.2, 9.7, 10.1], "r²SCAN+rVV10": [-1.53, 0.44, 9.3, 9.8, 10.2], "optB88-vdW": [-1.3, 0.5, 8.7, 9.3, 9.8], "RPBE": [-1.08, 0.61, 7.5, 8.4, 8.9], "bonds_at_the_saddle": "O–H 1.18 Å", "log10_prefactor": 13.7}, {"step": "H2O* + O* → 2 OH*", "values": "as above"}, {"step": "H2O* → H2O(g)", "rev-vdW-DF2": [0.72, 0.72, 8.2, 9.3, 10.1], "r²SCAN+rVV10": [0.86, 0.86, 6.7, 8.2, 9.1], "optB88-vdW": [0.72, 0.72, 8.2, 9.4, 10.1], "RPBE": [0.33, 0.33, 12.4, 12.8, 13.1], "log10_prefactor": 15.7}]}, "the_precursor_alone": {"about": "One dose and purge of the precursor on the clean face at 400 °C, in rev-vdW-DF2's simulation.", "gases_given_off_less_taken_up_per_nm2": {"WCl6(g)": -16, "WCl5(g)": 14, "Cl2(g)": 6.8, "WCl4(g)": 0.17}, "left_on_each_nm2": {"Cl*": 10}, "doubt": "For its gases to leave at 400 °C, the model's crowding has to weaken their binding: WCl5's by at least 3.1 eV and Cl2's by at least 3.4 eV. On a real face they may stay, or react in another way.", "one_of_its_routes": "WCl6(g) → WCl5(g) + 1/2 Cl2(g)", "steps": [{"step": "WCl6(g) → WCl6*", "values": "as above"}, {"step": "WCl6* → WCl5* + Cl*", "values": "as above"}, {"step": "WCl5* → WCl5(g)", "rev-vdW-DF2": [5.7, 5.7, -41.7, -31.3, -24.0], "r²SCAN+rVV10": [6.14, 6.14, -46.4, -35.2, -27.3], "optB88-vdW": [5.54, 5.54, -40.0, -29.9, -22.8], "RPBE": [3.6, 3.6, -19.3, -12.8, -8.3], "log10_prefactor": 18.8}, {"step": "2 Cl* → Cl2(g)", "times": "1/2", "note": "No minimum was found for Cl2*, whose pieces stand for it.", "rev-vdW-DF2": [5.7, 5.7, -43.9, -33.5, -26.2], "r²SCAN+rVV10": [6.27, 6.27, -50.1, -38.6, -30.5], "optB88-vdW": [5.64, 5.64, -43.4, -33.0, -25.8], "RPBE": [4.76, 4.76, -34.0, -25.3, -19.2], "log10_prefactor": 16.6}]}, "by_thermodynamics": {"about": "Each reactant's most favourable overall reaction by itself or with the film, whatever its rate, among the calculated solids and this network's gases, by rev-vdW-DF2's free energy at 300 °C.", "WCl6": {"reaction": "W(s) + WCl6(g) → 2 WCl3(s)", "electronic energy, and free energy at 200, 300 and 400 °C with each gas at 1 bar, in eV": {"rev-vdW-DF2": [-1.17, -0.21, -0.03, 0.16], "r²SCAN+rVV10": [-1.44, -0.48, -0.29, -0.11], "optB88-vdW": [-1.47, -0.32, -0.14], "RPBE": [0.65, 1.61, 1.8, 1.98]}}, "H2O": {"reaction": "0.3617 W(s) + H2O(g) → 0.02128 W17O47(s) + H2(g)", "electronic energy, and free energy at 200, 300 and 400 °C with each gas at 1 bar, in eV": {"rev-vdW-DF2": [-0.67, -0.65, -0.61, -0.58], "r²SCAN+rVV10": [-0.68, -0.66, -0.62, -0.59], "optB88-vdW": [-0.85, -0.83, -0.79, -0.76], "RPBE": [-0.35, -0.33, -0.29, -0.26]}, "agreement": "The functionals agree on the sign at 300 °C, where they differ by up to 0.50 eV, or 87% of its mean size."}}, "decomposition_in_the_gas": {"method": "Single points in Gaussian bases in our DFT code, on PBE0-D3(BJ) structures, for the single steps that a search with the learned potential OrbMol-v2 found likeliest. Saddles have transition-state theory's rates, and bonds that break without one a ceiling, from rejoining at every collision. The rates are for 10 Pa of the vapour in 100 Pa of N2, and are forward ones alone, so less is lost where the products rejoin. Surfaces, chains and routes of several steps aren't counted, and can be far faster. Against 5 measured rates of silanes' and aluminium alkyls' eliminations at high pressure, the rates were off by a mean factor of 18.1 in ωB97M-V, 19.8 in PBE0-D3(BJ) and 86.0 in r²SCAN-D4. As free-energy barriers, in ωB97M-V, 8 differences between them of over 0.2 eV (0.68 on average) were 29% off, and 100% had the right sign. So ωB97M-V missed our pass mark (tenfold, with differences under 50% off and 85% right in sign). No transition metal's rate was checked, nor the slowing at low pressure. These rates aren't in the simulation.", "WCl6": {"fastest_at_400_°C": "WCl6 → WCl5 + Cl", "log10 of a ceiling on the calculated channels' forward rate per second at 200, 300 and 400 °C": {"ωB97M-V": [-2.4, 0.5, 2.3], "PBE0-D3(BJ)": [-5.5, -1.7, 0.7], "r²SCAN-D4": [-8.5, -4.0, -1.0], "ωB97M(2)": [-4.7, -1.1, 1.1], "CCSD(T)": [-3.7, -0.4, 1.6]}}, "H2O": {"fastest_at_400_°C": "H2O → OH + H", "log10 of a ceiling on the calculated channels' forward rate per second at 200, 300 and 400 °C": {"ωB97M-V": [-45.4, -36.0, -29.4], "PBE0-D3(BJ)": [-44.1, -35.0, -28.5], "r²SCAN-D4": [-44.1, -34.9, -28.5], "ωB97M(2)": [-45.7, -36.3, -29.6], "CCSD(T)": [-45.7, -36.3, -29.6]}}}}, "simulated_growth": {"about": "Simulated every 25 °C. Growth is the metal's atoms a nm² in the last cycle, and counts from 0.15. It's unlimited, as in chemical vapour deposition, if it's over 30 or if a dose of the precursor by itself still deposits over a quarter as much after 200 to 1,900 s of it, on the shared steps, which lack any traps or routes that this cycle's add. That deposit may then still be changing, by tenfold or more. What one reactant deposits otherwise is named at about that share, and etching is a net loss of the metal. Such rates assume an endless supply of gas. Self-limited growth needn't be saturated, since the cycle may clear the residues that stop a reactant by itself. A window is where growth is self-limited, the metal's share of the deposit is within 9 at.% of the film's, the precursor doesn't go on depositing with its residues, and no foreign solid is named. One is named only if it's favoured at the end of every dose (in unlimited growth, of the precursor's), among the elements and the incomplete set of compounds, nearly all binary, that were calculated. The face also has to hold over one atom a nm² of each of its foreign elements, even if only in whole ligands, so a solid may be favoured within a window too. Of several, the one that gains most for each of its atoms is named, though another may be more stable. Where the cycles swing, and no solid passes that test in all of them, one that passes it in over half of them is named. All four functionals put every checked deposition from a halide, a carbonyl or RuO4 too far uphill, by about half of its enthalpy's mean size, so a lack of growth, or etching, may be false even where they agree.", "doubt": "WCl5 leaves as fast as its vapour pressure in the model allows at 50 °C in optB88-vdW. That rate is an upper bound, and the pressure can be several powers of ten off, so any etching, onset or end of growth there is unsure. At 400 °C in RPBE the cycles don't settle, but swing, and their mean is given. Such swings need the model's uniform layer, and may not be real. Up to 400 °C the film is etched as WO2Cl2 in only some functionals (350 to 400 °C in RPBE), so that may be their error. Near or below the simulated amounts of O*, DFT's layers rebuild the face or react, so their saturation is unsure, and a real face may go on reacting.", "rev-vdW-DF2": {"outcomes": {"50 to 150 °C": "no growth of W, with solid WCl4 favoured", "175 to 650 °C": "no growth of W, with solid W17O47 favoured"}, "°C": [100, 150, 200, 250, 300, 350, 400], "W in a cycle": [0, 0, 0, 0, 0, 0, 0], "W from the precursor alone": [0, 0, 0, 0, 0, 0, 0], "at_400_°C_where_the_cycles_give_no_growth": {"left_on_each_nm2": {"O*": 14}}}, "r²SCAN+rVV10": {"outcomes": {"50 to 150 °C": "no growth of W, with solid WCl4 favoured", "175 °C": "no growth of W, with solid WCl3 favoured", "200 to 650 °C": "no growth of W, with solid W17O47 favoured"}, "°C": [100, 150, 200, 250, 300, 350, 400], "W in a cycle": [0, 0, 0, 0, 0, 0, 0], "W from the precursor alone": [0, 0, 0, 0, 0, 0, 0], "at_400_°C_where_the_cycles_give_no_growth": {"left_on_each_nm2": {"O*": 14}}}, "optB88-vdW": {"outcomes": {"50 to 175 °C": "no growth of W, with solid WCl4 favoured", "200 to 650 °C": "no growth of W, with solid W17O47 favoured"}, "°C": [100, 150, 200, 250, 300, 350, 400], "W in a cycle": [0, 0, 0, 0, 0, 0, 0], "W from the precursor alone": [0, 0, 0, 0, 0, 0, 0], "at_400_°C_where_the_cycles_give_no_growth": {"left_on_each_nm2": {"O*": 14}}}, "RPBE": {"outcomes": {"50 to 200 °C": "no growth of W, with solid WCl2 favoured", "225 to 325 °C": "no growth of W", "350 to 400 °C": "etching", "425 to 650 °C": "no growth of W, with solid W17O47 favoured"}, "°C": [100, 150, 200, 250, 300, 350, 400], "W in a cycle": [0, 0, 0, 0, 0, -0.39, -0.49], "W from the precursor alone": [0, 0, 0, 0, 0, -0.012, -0.24], "where_the_layer_swings_from_cycle_to_cycle_so_that_the_last_ones'_mean_is_given": "400 °C", "at_325_°C_where_the_cycles_give_no_growth": {"left_on_each_nm2": {"Cl*": 5.5, "O*": 5.2}}}, "rev-vdW-DF2, if every adsorbate crowds every other": {"50 to 150 °C": "no growth of W, with solid WCl4 favoured", "175 to 225 °C": "no growth of W, with solid WCl3 favoured", "250 to 650 °C": "no growth of W, with solid W17O47 favoured"}, "rev-vdW-DF2, if a metal atom can join or leave the film with one halogen, as at a kink": {"50 to 150 °C": "no growth of W, with solid WCl4 favoured", "175 to 650 °C": "no growth of W, with solid W17O47 favoured"}}, "one_simulated_cycle": {"about": "Cycle 100 of rev-vdW-DF2's simulation at 400 °C, on each nm². Only the largest amounts are given.", "doses": [{"dose": "WCl6", "gases_given_off_less_taken_up": {}, "left_after_its_purge": {"O*": 14}}, {"dose": "H2O", "gases_given_off_less_taken_up": {}, "left_after_its_purge": {"O*": 14}}]}, "simulated_window_up_to_400_°C": {"rev-vdW-DF2": "none", "r²SCAN+rVV10": "none", "optB88-vdW": "none", "RPBE": "none", "agreement": "No functional has one.", "rev-vdW-DF2, if every adsorbate crowds every other": "none", "rev-vdW-DF2, if a metal atom can join or leave the film with one halogen, as at a kink": "none"}}